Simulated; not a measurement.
{"series": "the step H in the O vacancy → the vacancy + H on a nearby anion, in a cell of charge +1, at the O vacancy of amorphous HfO₂ in a stack of amorphous HfO₂ on amorphous In₃GaZn₂O₈, by its depth at interface 2, amorphous In₃GaZn₂O₈ over amorphous HfO₂", "what_changes": "its depth, and with it the local bonds and strain, which differ from site to site", "about": "These values are gathered from the members' own records, and the series may have further members that aren't given here. A pair of members is compared in the methods that have both. The methods disagree on it if two put it in opposite orders, each by more than any stated margin, and it's otherwise too close to tell if one is within that margin. Signs are counted likewise. A percentage is null where the mean size is within the margin. Agreement between methods doesn't show that they're right.", "quantities": [{"quantity": "the barrier from the start, in eV", "methods_and_checks": ["Plane-wave PAW DFT, with waves that fade out about a cutoff of 510 eV and end at 561, the one k-point (¼, ¼, ¼) and 0.01 eV of Gaussian smearing. A learned potential proposed each route, and r²SCAN and HSE06 each relaxed its ends and its elastic band, unless a member's note says otherwise. The other hybrids are single points on HSE06's path, and the other functionals on r²SCAN's. Each member has its own lowest route, so the partner atoms can differ, as well as what the series changes. A route has a start and an end. Each is this route's own local minimum, with the reactants or the products side by side, and their lowest form can lie well under it. Against 10 measured activation energies of H₂'s reaction with dangling bonds and of the H's loss, with zero-point terms, HSE06 was 0.35 eV off on average (16% of their size). That missed our marks, but beat predicting no change between like cases. The others' mean misses were: HISS 0.36 eV (17%), r²SCAN 0.39 eV (18%). At the Si and Ge of a channel, its barriers counted from H₂ in the gas were on average 0.33 eV too low (21%), and its energies to free an H atom 0.48 eV too high (18%). Some of the measured barriers count from H₂ dissolved in the oxide, which could move that first error by 0.1 eV (6%) either way. Those are all in Si, SiGe, SiC or SiO₂, and no other material's, passivant's or step's energy was checked."], "members": [{"member": "at a depth of 0.0 Å (O125, which was bonded to two Hf and one In)", "note": "In r²SCAN another route's start, with the reactants placed otherwise, lies 0.11 eV under this one's, so the barrier from there is that much higher. In r²SCAN another route's end, with the products placed otherwise, lies 0.42 eV under this one's, so the barrier from there is that much higher.", "HSE06": 1.32, "HISS": 1.49, "r²SCAN": 1.32}, {"member": "at a depth of 1.2 Å (O204, which was bonded to two Hf and one Zn)", "note": "In r²SCAN another route's end, with the products placed otherwise, lies 0.21 eV under this one's, so the barrier from there is that much higher.", "HSE06": 1.78, "HISS": 1.97, "r²SCAN": 1.69}, {"member": "at a depth of 1.4 Å (O111, which was bonded to three Hf and one In)", "HSE06": 1.23, "HISS": 1.43, "r²SCAN": 1.22}, {"member": "at a depth of 6.0 Å (O194, which was bonded to three Hf)", "note": "In HSE06 and r²SCAN an atom over 5 Å away moves by over 0.4 Å between the ends, so the energies may include a change in the stack itself. The two paths differ in whether In5–O195, In9–O250, In27–O207 and In27–O240 change, so some of the functionals' spread may come from that.", "HSE06": 2.85, "HISS": 3.04, "r²SCAN": 2.85}], "agreement": {"margin": 0.05, "all methods": {"on_each_member's_sign": {"agree": 4, "disagree": 0}, "on_each_pair's_order": {"agree": 6, "disagree": 0}}, "HISS against HSE06": {"on_each_member's_sign": {"agree": 4, "disagree": 0}, "on_each_pair's_order": {"agree": 6, "disagree": 0}, "mean_difference": 0.187, "mean_absolute_difference_as_percent_of_the_mean_size": 10.4, "mean_absolute_difference_in_changes_between_members_as_percent_of_their_mean_size": 1.7}, "r²SCAN against HSE06": {"on_each_member's_sign": {"agree": 4, "disagree": 0}, "on_each_pair's_order": {"agree": 6, "disagree": 0}, "mean_difference": -0.025, "mean_absolute_difference_as_percent_of_the_mean_size": 1.4, "mean_absolute_difference_in_changes_between_members_as_percent_of_their_mean_size": 5.3}}}, {"quantity": "the reverse barrier, in eV", "methods_and_checks": ["Plane-wave PAW DFT, with waves that fade out about a cutoff of 510 eV and end at 561, the one k-point (¼, ¼, ¼) and 0.01 eV of Gaussian smearing. A learned potential proposed each route, and r²SCAN and HSE06 each relaxed its ends and its elastic band, unless a member's note says otherwise. The other hybrids are single points on HSE06's path, and the other functionals on r²SCAN's. Each member has its own lowest route, so the partner atoms can differ, as well as what the series changes. A route has a start and an end. Each is this route's own local minimum, with the reactants or the products side by side, and their lowest form can lie well under it. Against 10 measured activation energies of H₂'s reaction with dangling bonds and of the H's loss, with zero-point terms, HSE06 was 0.35 eV off on average (16% of their size). That missed our marks, but beat predicting no change between like cases. The others' mean misses were: HISS 0.36 eV (17%), r²SCAN 0.39 eV (18%). At the Si and Ge of a channel, its barriers counted from H₂ in the gas were on average 0.33 eV too low (21%), and its energies to free an H atom 0.48 eV too high (18%). Some of the measured barriers count from H₂ dissolved in the oxide, which could move that first error by 0.1 eV (6%) either way. Those are all in Si, SiGe, SiC or SiO₂, and no other material's, passivant's or step's energy was checked."], "members": [{"member": "at a depth of 0.0 Å (O125, which was bonded to two Hf and one In)", "note": "In r²SCAN another route's start, with the reactants placed otherwise, lies 0.11 eV under this one's, so the barrier from there is that much higher. In r²SCAN another route's end, with the products placed otherwise, lies 0.42 eV under this one's, so the barrier from there is that much higher.", "HSE06": 0.18, "HISS": 0.16, "r²SCAN": 0.13}, {"member": "at a depth of 1.2 Å (O204, which was bonded to two Hf and one Zn)", "note": "In r²SCAN another route's end, with the products placed otherwise, lies 0.21 eV under this one's, so the barrier from there is that much higher.", "HSE06": 0.44, "HISS": 0.49, "r²SCAN": 0.31}, {"member": "at a depth of 1.4 Å (O111, which was bonded to three Hf and one In)", "HSE06": 0.98, "HISS": 1.03, "r²SCAN": 0.94}], "agreement": {"margin": 0.05, "all methods": {"on_each_member's_sign": {"agree": 3, "disagree": 0}, "on_each_pair's_order": {"agree": 3, "disagree": 0}}, "HISS against HSE06": {"on_each_member's_sign": {"agree": 3, "disagree": 0}, "on_each_pair's_order": {"agree": 3, "disagree": 0}, "mean_difference": 0.0267, "mean_absolute_difference_as_percent_of_the_mean_size": 7.5, "mean_absolute_difference_in_changes_between_members_as_percent_of_their_mean_size": 8.8}, "r²SCAN against HSE06": {"on_each_member's_sign": {"agree": 3, "disagree": 0}, "on_each_pair's_order": {"agree": 3, "disagree": 0}, "mean_difference": -0.0733, "mean_absolute_difference_as_percent_of_the_mean_size": 13.8, "mean_absolute_difference_in_changes_between_members_as_percent_of_their_mean_size": 11.2}}}, {"quantity": "the reaction energy, in eV", "methods_and_checks": ["Plane-wave PAW DFT, with waves that fade out about a cutoff of 510 eV and end at 561, the one k-point (¼, ¼, ¼) and 0.01 eV of Gaussian smearing. A learned potential proposed each route, and r²SCAN and HSE06 each relaxed its ends and its elastic band, unless a member's note says otherwise. The other hybrids are single points on HSE06's path, and the other functionals on r²SCAN's. Each member has its own lowest route, so the partner atoms can differ, as well as what the series changes. A route has a start and an end. Each is this route's own local minimum, with the reactants or the products side by side, and their lowest form can lie well under it. Against 10 measured activation energies of H₂'s reaction with dangling bonds and of the H's loss, with zero-point terms, HSE06 was 0.35 eV off on average (16% of their size). That missed our marks, but beat predicting no change between like cases. The others' mean misses were: HISS 0.36 eV (17%), r²SCAN 0.39 eV (18%). At the Si and Ge of a channel, its barriers counted from H₂ in the gas were on average 0.33 eV too low (21%), and its energies to free an H atom 0.48 eV too high (18%). Some of the measured barriers count from H₂ dissolved in the oxide, which could move that first error by 0.1 eV (6%) either way. Those are all in Si, SiGe, SiC or SiO₂, and no other material's, passivant's or step's energy was checked."], "members": [{"member": "at a depth of 0.0 Å (O125, which was bonded to two Hf and one In)", "note": "In r²SCAN another route's start, with the reactants placed otherwise, lies 0.11 eV under this one's, so the barrier from there is that much higher. In r²SCAN another route's end, with the products placed otherwise, lies 0.42 eV under this one's, so the barrier from there is that much higher.", "HSE06": 1.13, "HISS": 1.32, "r²SCAN": 1.2}, {"member": "at a depth of 1.2 Å (O204, which was bonded to two Hf and one Zn)", "note": "In r²SCAN another route's end, with the products placed otherwise, lies 0.21 eV under this one's, so the barrier from there is that much higher.", "HSE06": 1.34, "HISS": 1.48, "r²SCAN": 1.38}, {"member": "at a depth of 1.4 Å (O111, which was bonded to three Hf and one In)", "HSE06": 0.25, "HISS": 0.4, "r²SCAN": 0.28}], "agreement": {"margin": 0.05, "all methods": {"on_each_member's_sign": {"agree": 3, "disagree": 0}, "on_each_pair's_order": {"agree": 3, "disagree": 0}}, "HISS against HSE06": {"on_each_member's_sign": {"agree": 3, "disagree": 0}, "on_each_pair's_order": {"agree": 3, "disagree": 0}, "mean_difference": 0.16, "mean_absolute_difference_as_percent_of_the_mean_size": 17.6, "mean_absolute_difference_in_changes_between_members_as_percent_of_their_mean_size": 4.6}, "r²SCAN against HSE06": {"on_each_member's_sign": {"agree": 3, "disagree": 0}, "on_each_pair's_order": {"agree": 3, "disagree": 0}, "mean_difference": 0.0467, "mean_absolute_difference_as_percent_of_the_mean_size": 5.1, "mean_absolute_difference_in_changes_between_members_as_percent_of_their_mean_size": 3.7}}}]}